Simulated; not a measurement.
{"formula": "Ca2TiSnSi2O10", "space_group": "P-1", "property": "Seebeck coefficient against doping and temperature", "of": {"carriers": "electrons"}, "method": {"name": "Boltzmann equation at a constant relaxation time, on r²SCAN's bands with spin–orbit coupling", "program": "The DFT code and BoltzTraP2 26.3.1", "known_error": "In our only tests with gaps over 1 eV in r²SCAN, on three oxides and TiCoSb, whose gaps reach 2.2 eV, it fell short of all 14 measured coefficients, typically by a third."}, "notes": ["BoltzTraP2 interpolated the bands from 365 k-points that symmetry leaves distinct, and misses further points near the edges by about 1 meV.", "Each mass is that of one parabolic band with as many electrons and the same conductivity or Seebeck coefficient.", "While one sign of carrier conducts, the coefficient depends on how the relaxation time changes with energy, and not on its length. The second set of values has scattering in proportion to the density of states, which in doped crystals missed measurements by more, nearly always falling short, and sometimes had the wrong sign.", "The highest power factor is sought among the dopings of 10¹⁷ to 10²¹ per cm³ that give the coefficient the carriers' own sign, and leave the Fermi level within 0.5 eV of the gap.", "Doping only moves the Fermi level in the static crystal's bands, which is crude at 10²¹ per cm³. Phonon drag and polarons are left out, and whether the crystal can be so doped or so heated isn't calculated.", "The remaining notes are on the crystal's structure and ground state.", "In a wide-gap oxide of Ti, V, Nb, Ta, Mo or W, the gap in r²SCAN is typically 0 to 15% below the measured edge of absorption, by our tests."], "caution": "Some of these results are doubtful; see the notes after them.", "values": {"net_doping_per_cm3": [1e+18, 1e+19, 1e+20, 1e+21], "seebeck_coefficient_microvolt_per_K": {"300 K": [-756, -558, -359, -152], "600 K": [-778, -579, -380, -174], "900 K": [-787, -589, -390, -184]}, "seebeck_coefficient_with_scattering_by_density_of_states_microvolt_per_K": {"300 K": [-774, -576, -377, -174], "600 K": [-789, -590, -391, -183], "900 K": [-792, -594, -394, -187]}, "seebeck_coefficient_by_axis_microvolt_per_K": {"best conducting": {"300 K": [-757, -559, -360, -153], "600 K": [-777, -579, -380, -173], "900 K": [-785, -586, -387, -181]}, "second": {"300 K": [-683, -484, -285, -81], "600 K": [-779, -580, -384, -206], "900 K": [-964, -766, -572, -410]}, "third": {"300 K": [-685, -486, -287, -84], "600 K": [-846, -648, -453, -290], "900 K": [-922, -723, -523, -314]}}, "conductivity_over_relaxation_time_1e18_per_ohm_m_s": {"300 K": [0.0053, 0.053, 0.53, 5.0], "600 K": [0.0043, 0.043, 0.43, 4.0], "900 K": [0.0034, 0.034, 0.33, 3.1]}, "conductivity_over_relaxation_time_by_axis_1e18_per_ohm_m_s": {"best conducting": {"300 K": [0.016, 0.16, 1.6, 15], "600 K": [0.013, 0.13, 1.3, 12], "900 K": [0.01, 0.1, 0.99, 9.1]}, "second": {"300 K": [0.00015, 0.0015, 0.014, 0.093], "600 K": [8.4e-05, 0.00083, 0.0082, 0.07], "900 K": [9.1e-05, 0.00091, 0.0091, 0.095]}, "third": {"300 K": [6.7e-05, 0.00066, 0.0064, 0.041], "600 K": [4.4e-05, 0.00044, 0.0043, 0.039], "900 K": [6.5e-05, 0.00065, 0.0065, 0.065]}}, "fermi_level_above_the_conduction_band_bottom_eV": {"300 K": [-0.18, -0.12, -0.06, 0.01], "600 K": [-0.39, -0.27, -0.15, -0.02], "900 K": [-0.62, -0.44, -0.26, -0.07]}, "conductivity_mass_in_electron_masses": {"300 K": [5.3, 5.3, 5.3, 5.6], "600 K": [6.6, 6.6, 6.6, 7.1], "900 K": [8.3, 8.4, 8.4, 9.1]}, "seebeck_mass_in_electron_masses": {"300 K": [7.7, 7.6, 7.5, 6.2], "600 K": [4.5, 4.5, 4.4, 3.8], "900 K": [3.2, 3.2, 3.2, 2.8]}, "highest_power_factor_over_relaxation_time_1e10_W_per_m_K2_s": {"300 K": 12, "600 K": 12, "900 K": 11}, "doping_at_that_power_factor_per_cm3": {"300 K": 7e+20, "600 K": 8e+20, "900 K": 9e+20}, "seebeck_coefficient_at_that_power_factor_microvolt_per_K": {"300 K": -188, "600 K": -199, "900 K": -199}, "gap_of_these_bands_eV": 3.69}, "structure": {"cell": {"a": 5.462, "b": 5.534, "c": 7.132, "alpha": 104.47, "beta": 103.35, "gamma": 106.02}, "sites": [["Ca", "2i", 0.3334, 0.6666, 0.2245], ["Ti", "1a", 0, 0, 0], ["Sn", "1b", 0, 0, 0.5], ["Si", "2i", 0.3211, 0.6837, 0.7513], ["O", "2i", 0.0799, 0.9243, 0.2405], ["O", "2i", 0.1001, 0.6843, 0.8735], ["O", "2i", 0.2682, 0.3871, 0.5994], ["O", "2i", 0.3222, 0.8879, 0.6206], ["O", "2i", 0.386, 0.2418, 0.0783]], "relaxed_in": "r²SCAN", "starting_structure": "a calculated one from the Materials Project"}, "ground_state": {"method": "r²SCAN", "program": "dft", "energy_above_hull_meV_per_atom": 1, "magnetic_order": "none"}, "notes_on_the_results": {"notes": ["The electrons are so heavy that they may hop rather than move in bands, which the calculation assumes.", "The bands have a gap of 3.69 eV, against a gap of 3.69 eV without spin–orbit coupling.", "Within 0.3 eV of their bottom, the conduction bands have minima at the zone-boundary point k = (0, 0.5, 0) (one valley). Here k is in the reciprocal axes of the conventional cell. Valleys with a barrier of under 15 meV between them count as one.", "The values without an axis are for grains of all orientations side by side. In so low a symmetry the axes are the conductivity's principal ones, which are found anew at each doping and temperature. It can conduct under 5% as well along the second and along the third as it does at best, so the coefficient there is of little use."]}, "run_times": {"this_property": ["r²SCAN+SOC single point with band energies, 2 runs (16 atoms, 60 k-points): 42 s (bands at 123 k-points) and 74 s (bands at 282 k-points) on 16 vCPUs (Intel Xeon).", "BoltzTraP2, band interpolation and Boltzmann transport (16 atoms, 13 bands, 365 irreducible k-points): 7 s on 4 vCPUs (AMD EPYC).", "BoltzTraP2, band interpolation and search for valleys (16 atoms, 13 bands, 365 irreducible k-points): 3 s on 4 vCPUs (AMD EPYC).", "Together these used 32 vCPU-minutes."]}}